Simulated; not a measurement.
{"material": "amorphous N₃₁H₂₆Si₂₃C₂₀ at 2.621 g/cm³", "nominal_atomic_percent": {"C": 20.0, "H": 26.0, "N": 31.0, "Si": 23.0}, "how_its_cells_were_made": "Learned potentials (NEPs) cooled 6 melts of about 122 atoms (starting temperature 4000 K) at 8.8 to 35 K/ps, at the stated density. Of several coolings of each, the amorphous one of lowest energy was annealed by the learned potential PET-MAD. The amorphous ones were 6 from NEP89. VASP, in r²SCAN+rVV10 without spin, then relaxed each glass's atoms at 0 K. Springs hindered gas molecules from forming while it was hot. The density is an input. So fast a quench leaves far more dangling bonds than a real film has, and the composition may really crystallise or unmix.", "remarks": ["Some of these results are doubtful; see the notes after them."], "cell": "Number 6 of 6. One cell's values scatter about the glass's.", "atoms_in_the_cell": {"C": 24, "H": 31, "N": 37, "Si": 28}, "structure": {"method": "A learned potential's quench, last relaxed in r²SCAN+rVV10 by our DFT code.", "cubic_cell_side_angstrom": 10.096, "positions_angstrom": {"C": [[7.62, 1.34, 9.16], [4.53, 8.98, 0.14], [4.02, 8.05, 1.01], [0.9, 1.68, 2.1], [8.86, 4.23, 8.5], [4.71, 1.68, 1.32], [4.15, 4.56, 8.73], [2.37, 8.03, 3.17], [6.45, 3.57, 8.66], [2.51, 5.9, 5.4], [9.78, 0.29, 9.62], [6.53, 2.07, 8.37], [7.65, 4.07, 7.94], [9.25, 3.25, 3.2], [5.34, 4.26, 7.94], [3.03, 8.49, 1.92], [1.2, 0.12, 9.63], [8.11, 4.43, 5.45], [5.8, 4.61, 6.68], [9.76, 2.58, 1.86], [7.2, 4.37, 6.6], [3.46, 2.0, 0.91], [2.4, 1.97, 2.05], [9.12, 1.43, 8.87]], "H": [[5.47, 1.62, 0.55], [6.06, 0.13, 7.43], [1.55, 0.39, 0.53], [9.3, 1.38, 7.79], [4.24, 9.5, 8.35], [2.77, 1.14, 2.66], [9.32, 9.48, 9.28], [4.41, 4.17, 9.72], [9.45, 0.35, 0.55], [2.7, 9.5, 1.68], [9.91, 3.33, 1.09], [5.97, 6.94, 7.71], [2.06, 5.08, 4.88], [7.47, 1.54, 0.13], [6.68, 1.95, 7.3], [6.46, 3.75, 9.74], [1.44, 9.15, 9.61], [3.15, 5.51, 6.18], [5.56, 1.63, 8.63], [7.39, 0.28, 9.08], [8.99, 1.92, 1.48], [5.15, 8.66, 9.41], [9.56, 2.37, 9.19], [2.19, 9.01, 3.67], [8.46, 6.17, 7.31], [5.21, 5.07, 5.9], [6.45, 9.09, 0.52], [8.97, 4.14, 9.57], [4.3, 10.04, 0.21], [1.68, 6.4, 5.9], [1.65, 3.02, 0.56]], "N": [[7.33, 7.42, 5.31], [6.56, 4.6, 2.77], [1.52, 6.47, 0.29], [5.08, 1.32, 2.58], [6.17, 9.75, 6.54], [5.69, 9.28, 4.06], [6.42, 6.16, 0.31], [3.98, 1.19, 5.25], [0.66, 0.6, 2.72], [7.41, 8.76, 0.34], [9.84, 6.26, 3.97], [9.15, 7.17, 9.29], [4.05, 3.7, 3.8], [1.53, 4.68, 2.65], [4.91, 6.53, 3.89], [7.25, 7.33, 2.64], [3.83, 6.05, 8.96], [2.17, 2.25, 7.47], [1.63, 2.62, 4.75], [9.51, 3.93, 5.84], [9.78, 8.11, 1.78], [9.32, 1.12, 5.09], [9.05, 5.52, 1.44], [1.58, 4.94, 7.85], [3.95, 5.26, 1.53], [7.93, 0.03, 2.69], [1.68, 3.89, 0.06], [1.51, 0.01, 6.21], [3.48, 9.91, 7.84], [1.5, 7.74, 7.78], [6.8, 7.48, 7.95], [9.83, 8.87, 4.4], [3.28, 2.11, 9.63], [9.0, 8.98, 7.03], [6.56, 2.1, 4.31], [3.7, 8.37, 5.73], [9.36, 6.32, 6.81]], "Si": [[2.39, 3.34, 3.37], [9.93, 4.94, 2.86], [4.64, 6.39, 0.41], [2.49, 0.99, 8.65], [2.53, 3.54, 8.65], [8.62, 6.27, 5.17], [0.44, 7.76, 3.33], [0.01, 4.71, 7.29], [2.38, 1.57, 5.92], [2.52, 8.87, 6.9], [6.25, 7.64, 3.96], [9.97, 9.8, 5.85], [4.79, 9.71, 5.5], [7.32, 8.49, 6.66], [7.49, 3.5, 3.84], [10.0, 2.68, 4.82], [9.86, 7.7, 7.81], [4.85, 5.02, 3.0], [8.12, 8.61, 1.87], [2.11, 6.34, 8.71], [9.37, 0.22, 3.6], [4.82, 2.2, 4.1], [2.23, 5.09, 1.13], [9.98, 6.82, 0.64], [7.4, 7.33, 9.5], [6.44, 0.57, 3.32], [7.34, 5.82, 1.78], [3.4, 7.18, 4.48]]}}, "density": {"method": "It's an input.", "g_per_cm3": 2.62}, "pressure": {"method": "The static pressure at that density, in r²SCAN+rVV10 by our DFT code.", "known_error": "It was within 1.5 GPa of VASP's in 19 films. It depends on the quench, and isn't a prediction of a deposited film's stress.", "gpa": 3.2}, "thermal_conductivity": {"method": "Calculated by the harmonic theory of Allen and Feldman, in r²SCAN+rVV10 without spin, by our plane-wave PAW DFT code. That relaxed the cell's atoms again at its volume, to 0.003 eV/Å, and found its force constants by perturbation theory, at 500 eV and the k-point (¼, ¼, ¼). They were interpolated to 4×4×4 wavevectors. The long-ranged forces of the Born charges are left out in this cell, where the filled and empty levels at that k-point, which may be a defect's, lie within 0.5 eV, and the levels there are smeared by 0.05 eV. A mode's diffusivity sums its couplings to the others by the heat flux, and we gave that sum's delta function a Gaussian's standard deviation of 2.1 meV, which is four spacings of the lower half of the modes. The modes have Bose–Einstein statistics, and the structure is frozen at every temperature. Anharmonicity, the long free paths of sound waves, any electrons' heat and a film's interfaces are left out.", "known_error": "It failed its check, and can read far too low. For 17 films of silicon nitride, silicon and carbon at room temperature, it gave a median 0.7 of the measured value, and 0.4 to 1.0 for eight in ten. It told them apart no better than one constant does. Hydrogenated silicon came out at a third of the measured value, and a bulk diamond-like carbon at under a tenth. Three carbon films read 0.8 to 1.5 at room temperature, and 0.4 to 0.9 at 100 K.", "cautions": ["Some of these results are doubtful; see the notes after them."], "at_300_k_w_per_m_k": 1.16, "along_x_y_and_z_at_300_k_w_per_m_k": [1.34, 1.04, 1.09], "by_temperature_w_per_m_k": {"100 K": 0.433, "150 K": 0.694, "200 K": 0.895, "250 K": 1.04, "300 K": 1.16, "400 K": 1.3, "500 K": 1.39, "600 K": 1.45}, "notes_on_the_results": {"cautions": ["In this cell, halving or doubling the Gaussian changes the value at 100 K by 17%."]}}, "notes_on_the_results": {"remarks": ["The cells together hold free molecules, which a real film might lose: 1 CH4."]}, "run_times": ["r²SCAN+rVV10 relaxation, perturbation theory and Allen–Feldman sums in our DFT code (120 atoms): 518 s on 16 vCPUs (AMD EPYC)."]}